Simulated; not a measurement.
{"formula": "YOF", "space_group": "F-43m", "property": "refractive index and optical absorption", "method": {"name": "r²SCAN by independent particles, moved to HSE06's gap, without excitons, local fields, phonons or spin–orbit coupling", "program": "dft", "known_error": "In our tests on 54 crystals with direct gaps over 1.2 eV, it missed the refractive index measured below the gap by 3% on average, while Abbe numbers were about a quarter too high, and absorption near the edge was often only half the measured."}, "notes": ["The onsets share the error of HSE06's gap. In our tests on 19 crystals other than halides to which it gave over 6 eV, HSE06 missed the measured gap, mostly an edge of absorption, by 0.65 eV on average, and was usually too narrow.", "The remaining notes are on the crystal's structure and ground state.", "The gap in r²SCAN is typically 20 to 30% too narrow, by our tests."], "structure": {"cell": {"a": 5.382}, "sites": [["Y", "4a", 0, 0, 0], ["O", "4c", 0.25, 0.25, 0.25], ["F", "4d", 0.75, 0.75, 0.75]], "relaxed_in": "r²SCAN", "starting_structure": "a calculated one from the Materials Project"}, "values": {"refractive_index_at_long_wavelengths": 1.78, "electronic_permittivity": 3.16, "refractive_index_at_589_nm": 1.8, "abbe_number": 59, "onset_of_direct_absorption_at_1_per_μm_eV": 7.57, "onset_above_band_gap_eV": 0.03, "onset_of_direct_absorption_at_10_per_μm_eV": 7.61, "direct_absorption_at_589_nm_per_μm": 0, "efficiency_of_an_ideal_solar_cell_0.5_μm_thick_by_direct_absorption_percent": 0.0}, "measured": ["Measured on YOF (orthorhombic): refractive index 1.76 (at 589 nm)."], "ground_state": {"method": "r²SCAN", "program": "dft", "energy_above_hull_meV_per_atom": 47, "magnetic_order": "none"}, "notes_on_the_results": {"notes": ["Every transition is moved up by 1.22 eV, which makes the least direct gap 7.57 eV, as in HSE06. The band gap in HSE06 is 7.53 eV, and without phonons nothing is absorbed between the two.", "The transition across r²SCAN's least direct gap, at X, is allowed: its Kane energy 2|p|²/m is 1.18 eV, as a mean over polarisations. That is summed over the 2 transitions within about 0.03 eV of the lowest.", "Up to 15 eV, the mean ε₂, smoothed, has 5 peaks, of which the lowest in energy and the most prominent are 6.7 at 9.3 eV, 6.3 at 10.3 eV, 4.5 at 12.4 eV and 2.0 at 14.2 eV.", "The remaining notes are on the crystal's structure and ground state.", "The crystal lies 47 meV per atom above another structure of this formula, a measured one (COD 2106385) in space group R-3m."]}, "run_times": {"this_property": ["HSE06 single point with band energies (3 atoms, 5×5×5 k-mesh, bands at 5 k-points): 7 s on 16 vCPUs (AMD EPYC).", "r²SCAN single point with independent-particle optics, 2 runs (3 atoms, 432 k-points): 3 s (1 k-point for the optics, 12 empty bands) and 7 s (16 empty bands) on 4 vCPUs (AMD EPYC).", "Together these used 2.5 vCPU-minutes."]}}